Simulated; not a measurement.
{"formula": "Na3PaPu2Te6", "space_group": "C2/m", "property": "electric field gradients and quadrupole couplings", "method": {"name": "r²SCAN+rVV10", "program": "dft", "known_error": "In our tests on 74 crystals, none a known magnet or with a U, 83 quadrupole couplings lay typically 10% from the measured ones, but small ones can be far off, and in four salts with nearly degenerate d orbitals Fe's Mössbauer splittings were mostly 1.6 to 3 times too large."}, "notes": ["The gradients are for atoms at rest. Vzz is the tensor's principal value of largest size. A coupling is the size of eQVzz/h, for the isotope's tabulated quadrupole moment Q (Stone, IAEA, INDC(NDS)-0833, 2021). A site's number counts its element's sites in the structure's order.", "Spin–orbit coupling is left out, which can move the gradients at and beside Pa, Pu and Te. In our tests it moved some heavy elements' by next to nothing, and Bi's in Bi₂Se₃ by over half.", "The gradients are those of the magnetic state, whose order, uneven filling of the orbitals or slight distortion can give a site a gradient or an asymmetry that the structure's symmetry forbids. Where it makes a site's atoms differ, the largest is given. An NQR line leaves out the hyperfine field of that order, which would split it.", "The remaining notes are on the crystal's structure and ground state.", "Few compounds of Pa have been made, so a missing competing phase is likelier than usual.", "A partly filled 5f shell has several states in r²SCAN, and a calculation can end in one that is up to 0.1 eV per atom above the lowest, with another gap and another ranking of the magnetic orders. In our tests, r²SCAN's volumes for metals with moments on uranium, plutonium or americium ran from 6% too small to 15% too large.", "DFT can miss strong correlation in the 5f bands of protactinium and plutonium, so the real states at the Fermi level may be quite different.", "r²SCAN+rVV10 can give a metal moments that are too large, or that the real one lacks, and can choose the wrong order."], "caution": "Some of these results are doubtful; see the notes after them.", "structure": {"cell": {"a": 7.8, "b": 13.552, "c": 7.834, "beta": 109.5}, "sites": [["Na", "2a", 0, 0, 0], ["Na", "4g", 0, 0.3316, 0], ["Pa", "2d", 0, 0.5, 0.5], ["Pu", "4h", 0, 0.1669, 0.5], ["Te", "4i", 0.2532, 0, 0.7398], ["Te", "8j", 0.2432, 0.337, 0.7412]], "relaxed_in": "r²SCAN+rVV10", "starting_structure": "a calculated one from the Alexandria database"}, "values": {"sites": {"Na1": {"Vzz_1e21_V_per_m2": 0.18, "asymmetry": 0.52, "Vzz_axis": "towards a neighbouring Te", "isotope": "23Na", "quadrupole_coupling_size_MHz": 0.458, "highest_NQR_line_MHz": 0.239}, "Na2": {"Vzz_1e21_V_per_m2": -0.12, "asymmetry": 0.0, "Vzz_axis": "towards a neighbouring Te", "isotope": "23Na", "quadrupole_coupling_size_MHz": 0.311, "highest_NQR_line_MHz": 0.155}, "Pa": {"Vzz_1e21_V_per_m2": null}, "Pu": {"Vzz_1e21_V_per_m2": null}, "Te1": {"Vzz_1e21_V_per_m2": -0.84, "asymmetry": 0.92}, "Te2": {"Vzz_1e21_V_per_m2": -0.68, "asymmetry": 0.87}}}, "ground_state": {"method": "r²SCAN+rVV10", "program": "dft", "energy_above_hull_meV_per_atom": 0, "magnetic_order": "ferromagnetic"}, "notes_on_the_results": {"notes": ["In 10²¹ V/m², Vzz comes out as −1.39 (asymmetry 0.09) at Pa and +14.5 (asymmetry 0.11) at Pu. That isn't given as a value, since the f shell may be partly filled, and this calculation can't be relied on for which of its orbitals are filled.", "At Te1 and Te2, a coarser mesh of k-points may change the gradient by up to a quarter, or by 0.04 × 10²¹ V/m² where it is small.", "Where the asymmetry is near 1, Vzz's sign and axis say little.", "The remaining notes are on the crystal's structure and ground state.", "The ground state's moments on protactinium and plutonium are the spins alone, without the orbital moments that spin–orbit coupling brings. The real moments on protactinium and plutonium, and their order, may be quite different, and in many such metals they vanish."]}, "run_times": {"this_property": ["r²SCAN+rVV10 single point with electric field gradients, 2 runs (12 atoms, spin-polarised): 2.2 min (294 k-points) and 4.2 min (8×8×8 k-mesh) on 16 vCPUs (AMD EPYC)."]}}